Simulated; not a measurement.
{"formula": "CaZnTi2O6", "space_group": "C2/c", "property": "Seebeck coefficient against doping and temperature", "of": {"carriers": "electrons"}, "method": {"name": "Boltzmann equation at a constant relaxation time, on r²SCAN's bands with spin–orbit coupling", "program": "The DFT code and BoltzTraP2 26.3.1", "known_error": "In our only tests with gaps over 1 eV in r²SCAN, on three oxides and TiCoSb, whose gaps reach 2.2 eV, it fell short of all 14 measured coefficients, typically by a third."}, "notes": ["BoltzTraP2 interpolated the bands from 209 k-points that symmetry leaves distinct, and misses further points near the edges by about 2 meV.", "Each mass is that of one parabolic band with as many electrons and the same conductivity or Seebeck coefficient.", "While one sign of carrier conducts, the coefficient depends on how the relaxation time changes with energy, and not on its length. The second set of values has scattering in proportion to the density of states, which in doped crystals missed measurements by more, nearly always falling short, and sometimes had the wrong sign.", "Doping only moves the Fermi level in the static crystal's bands, which is crude at 10²¹ per cm³. Phonon drag and polarons are left out, and whether the crystal can be so doped or so heated isn't calculated.", "The remaining notes are on the crystal's structure and ground state.", "In a wide-gap oxide of Ti, V, Nb, Ta, Mo or W, the gap in r²SCAN is typically 0 to 15% below the measured edge of absorption, by our tests."], "caution": "Some of these results are doubtful; see the notes after them.", "structure": {"cell": {"a": 9.318, "b": 10.58, "c": 6.095, "beta": 114.59}, "sites": [["Ca", "4e", 0, 0.1013, 0.25], ["Zn", "4e", 0, 0.7995, 0.25], ["Ti", "8f", 0.1505, 0.4185, 0.1846], ["O", "8f", 0.1033, 0.2602, 0.0761], ["O", "8f", 0.1161, 0.4509, 0.4613], ["O", "8f", 0.1348, 0.0752, 0.6763]], "relaxed_in": "r²SCAN", "starting_structure": "a calculated one from the Alexandria database"}, "values": {"net_doping_per_cm3": [1e+18, 1e+19, 1e+20, 1e+21], "seebeck_coefficient_microvolt_per_K": {"300 K": [-746, -548, -350, -154], "600 K": [-787, -589, -390, -188], "900 K": [-806, -607, -408, -206]}, "seebeck_coefficient_with_scattering_by_density_of_states_microvolt_per_K": {"300 K": [-732, -534, -338, -168], "600 K": [-818, -620, -422, -226], "900 K": [-834, -636, -437, -235]}, "seebeck_coefficient_by_axis_microvolt_per_K": {"best conducting": {"300 K": [-752, -553, -355, -161], "600 K": [-793, -595, -396, -194], "900 K": [-810, -612, -413, -211]}, "second": {"300 K": [-728, -529, -331, -129], "600 K": [-756, -557, -358, -151], "900 K": [-772, -574, -375, -170]}, "third": {"300 K": [-709, -510, -313, -121], "600 K": [-763, -565, -367, -169], "900 K": [-816, -618, -420, -227]}}, "conductivity_over_relaxation_time_1e18_per_ohm_m_s": {"300 K": [0.0078, 0.078, 0.77, 7.0], "600 K": [0.006, 0.06, 0.6, 5.6], "900 K": [0.0051, 0.051, 0.51, 4.8]}, "conductivity_over_relaxation_time_by_axis_1e18_per_ohm_m_s": {"best conducting": {"300 K": [0.019, 0.19, 1.8, 17], "600 K": [0.015, 0.15, 1.5, 14], "900 K": [0.013, 0.13, 1.3, 13]}, "second": {"300 K": [0.0045, 0.045, 0.44, 3.8], "600 K": [0.0028, 0.028, 0.28, 2.4], "900 K": [0.0021, 0.02, 0.2, 1.8]}, "third": {"300 K": [0.0003, 0.003, 0.029, 0.23], "600 K": [0.00018, 0.0018, 0.018, 0.15], "900 K": [0.00015, 0.0015, 0.014, 0.13]}}, "fermi_level_above_the_conduction_band_bottom_eV": {"300 K": [-0.17, -0.11, -0.05, 0.02], "600 K": [-0.38, -0.27, -0.15, -0.01], "900 K": [-0.61, -0.43, -0.25, -0.06]}, "conductivity_mass_in_electron_masses": {"300 K": [3.6, 3.6, 3.7, 4.0], "600 K": [4.7, 4.7, 4.7, 5.0], "900 K": [5.5, 5.5, 5.5, 5.9]}, "seebeck_mass_in_electron_masses": {"300 K": [7.1, 7.1, 7.0, 6.4], "600 K": [4.9, 4.9, 4.8, 4.3], "900 K": [3.7, 3.7, 3.7, 3.4]}, "highest_power_factor_over_relaxation_time_1e10_W_per_m_K2_s": {"300 K": 17, "600 K": 20, "900 K": 20}, "doping_at_that_power_factor_per_cm3": {"300 K": 7e+20, "600 K": 9e+20, "900 K": 1e+21}, "seebeck_coefficient_at_that_power_factor_microvolt_per_K": {"300 K": -180, "600 K": -195, "900 K": -206}, "gap_of_these_bands_eV": 3.87}, "ground_state": {"method": "r²SCAN", "program": "dft", "energy_above_hull_meV_per_atom": 58, "magnetic_order": "none"}, "notes_on_the_results": {"notes": ["The bands have a gap of 3.87 eV, against a gap of 3.87 eV without spin–orbit coupling.", "Within 0.3 eV of their bottom, the conduction bands have minima at a point near k = (0.88, 0.02, −0.18) (2 valleys) and at the zone-boundary point k = (0.5, 0.5, 0) (one valley, 0.30 eV higher). Here k is in the reciprocal axes of the conventional cell. Valleys with a barrier of under 15 meV between them count as one.", "The values without an axis are for grains of all orientations side by side. In so low a symmetry the axes are the conductivity's principal ones, which are found anew at each doping and temperature. It can conduct under 5% as well along the third as it does at best, so the coefficient there is of little use.", "The highest power factor is sought among the dopings of 10¹⁷ to 10²¹ per cm³ that give the coefficient the carriers' own sign, and leave the Fermi level within 0.5 eV of the gap. At 900 K it is still rising at one of those limits."]}, "run_times": {"this_property": ["r²SCAN+SOC single point with band energies, 2 runs (20 atoms, 36 k-points): 17 s (bands at 46 k-points) and 2.5 min (bands at 199 k-points) on 16 vCPUs.", "BoltzTraP2, band interpolation and Boltzmann transport (20 atoms, 22 bands, 209 irreducible k-points): 6 s on 4 vCPUs (Intel Xeon).", "BoltzTraP2, band interpolation and search for valleys (20 atoms, 22 bands, 209 irreducible k-points): 2 s on 4 vCPUs (Intel Xeon).", "Together these used 46 vCPU-minutes."]}}